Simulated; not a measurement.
{"formula": "TlPuO3", "space_group": "Fd-3m", "property": "magnetic ordering temperature, exchange couplings and magnons", "method": {"name": "r²SCAN+U (U = 1 eV on Pu) fit to collinear orders' energies, with a classical Monte Carlo", "program": "The DFT code and UppASD 6.0.2", "known_error": "Our tests had too few crystals with such spins to give its error."}, "notes": ["The couplings are from the energies of collinear orders, with the relaxed crystal held. 10 runs were made, in cells of up to 40 atoms. The k-meshes have 32 to 64 points.", "The Curie–Weiss temperature is much rougher than an ordering temperature, and can have the wrong sign where couplings compete.", "With the same couplings, quantum spins S would have mean-field and Curie–Weiss temperatures (S + 1)/S times as large as these classical ones.", "With a U the couplings and magnons may still be too strong. Classical spins order too low, which can hide that in the temperature.", "The remaining notes are on the crystal's structure and ground state.", "r²SCAN+U can choose the wrong magnetic order, or give one to a crystal that really has none."], "caution": "The crystal's structure or ground state is in some doubt; see the notes after the results.", "structure": {"origin_choice": 2, "cell": {"a": 11.279}, "sites": [["Tl", "16c", 0, 0, 0], ["Pu", "16d", 0.5, 0.5, 0.5], ["O", "48f", 0.4309, 0.125, 0.125]], "relaxed_in": "r²SCAN+U (U = 1 eV on Pu)", "starting_structure": "a calculated one from the Alexandria database"}, "values": {"curie_temperature_K": null}, "ground_state": {"method": "r²SCAN+U", "program": "dft", "energy_above_hull_meV_per_atom": 162, "magnetic_order": "ferromagnetic"}, "notes_on_the_results": {"notes": ["Because of the f moments of Pu, none of the figures below is given as a value.", "They are fitted to E = −Σ J e·e over pairs of unit vectors, so a positive J favours parallel spins. There are 4 couplings, out to 8.0 Å, which take in those of longer bonds. Of the couplings, 1 is too small to tell from none, and taken as none. The fit misses the energies by 0.14 meV per spin, where those energies span 16 meV per spin. The spins are Pu 3.0 μB, by the orders' net moments. Spin–orbit coupling is left out, and the functional describes the f moments of Pu badly, so what follows may be far from the truth.", "The chief couplings in meV, each with the first atom's number of such neighbours: Pu–Pu +3.89 (6 at 3.99 Å), −0.08 (12 at 6.91 Å), +0.24 (6 at 7.98 Å).", "All of one atom's couplings add up to: Pu +23.8 meV.", "In the model this order is stable against every small turn, so no spiral, canting or other order lies lower.", "In a classical Monte Carlo (UppASD) it orders at 62 K, against 92 K in mean field. The Curie–Weiss temperature is +92 K for these classical spins.", "Magnons, by UppASD's linear spin-wave theory without anisotropy: their band is 22 meV wide, and the stiffness D of ħω = Dq² is 46 meV Å². That is an exchange stiffness A of 0.62 pJ/m.", "The remaining notes are on the crystal's structure and ground state.", "The ground state's moments on plutonium are the spins alone, without the orbital moments that spin–orbit coupling brings. The real moments on plutonium, and their order, may be quite different, or they may vanish."]}, "run_times": {"this_property": ["r²SCAN+U single point, 8 runs (spin-polarised): from 35 s (20 atoms, 4×4×4 k-mesh) to 3.6 min (40 atoms, 32 k-points) on 16 vCPUs (Intel Xeon), summing to 19 min.", "r²SCAN+U single point, 2 runs (20 atoms, 4×4×4 k-mesh, spin-polarised): 78 s to 2.4 min each on 4 vCPUs (Intel Xeon).", "UppASD, classical Heisenberg Monte Carlo temperature scan with the model's ground state and spin waves (4 spins and 48 couplings per cell, supercells of some thousands of spins): 16 s on 16 vCPUs (AMD EPYC).", "Together these used 5.4 vCPU-hours."]}}